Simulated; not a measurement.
{"formula": "BeAl2O4", "space_group": "Pnma", "property": "a structure, formation energy and energy above competing phases from up to four learned potentials", "method": {"name": "a look by learned potentials, starting from the crystal as relaxed in r²SCAN", "program": "UPET 0.3.1; MACE 0.3.16; ASE 3.30", "run_in": "the learned potential PET-MAD", "as_run": ["Learned potentials relaxed the crystal again, with its symmetry kept, so the structure and all values here come from their relaxations and not from DFT's. They give no moments and no gap. This is PET-MAD's structure."], "in_general": "Up to four learned potentials, and not DFT, relax the crystal, its elements and its likeliest competing phases: PET-MAD 1.6 and PET-OMATPES, which learned r²SCAN, and PET-OMat and MACE-MPA-0, which learned PBE. The first that suits it gives the values. None has dispersion or tells magnetic orders apart. For nine in ten dense, nonmagnetic crystals, volume was within 1% of r²SCAN's, and energy above competing phases within 25 meV per atom. ASE relaxes each structure, and our own scripts compare their energies. A gas is taken as a solid, with a fixed correction to r²SCAN's gas in the potentials that learned that functional."}, "notes": ["potential | learned from | space group | volume (Å³ per atom) | formation energy (eV per atom) | height above the lowest mixture (meV per atom)", "Fixed settings of the potentials' relaxations of a crystal and its competing phases, unless a run says otherwise: BFGS moves the atoms and the cell together, in steps of up to 0.15 Å, until the forces are under 0.003 eV/Å or ten energies in a row lie within 0.04 meV per atom. It stops after 300 steps, or fewer in a cell of over 20 atoms, and has then settled only if its energy moved by under 2 meV per atom in the last fifth of those steps."], "values": {"volume_in_a_learned_potential_at_its_own_relaxed_structure_in_Å³_per_atom": 8.13, "formation_energy_in_a_learned_potential_at_its_own_relaxed_structures_in_eV_per_atom": -3.236, "energy_above_competing_phases_in_a_learned_potential_at_its_own_relaxed_structures_in_meV_per_atom": -18}, "structure": {"cell": {"a": 9.403, "b": 5.473, "c": 4.422}, "sites": [["Be", "4c", 0.0925, 0.25, 0.4328], ["Al", "4a", 0, 0, 0], ["Al", "4c", 0.2726, 0.25, 0.9949], ["O", "4c", 0.0903, 0.25, 0.7868], ["O", "4c", 0.4333, 0.25, 0.241], ["O", "8d", 0.1632, 0.0157, 0.2568]], "relaxed_in": "r²SCAN", "starting_structure": "a measured one from the Crystallography Open Database"}, "notes_on_the_results": {"notes": ["Learned potentials relaxed the crystal again, with its symmetry kept, so the structure and all values here come from their relaxations and not from DFT's. They give no moments and no gap. This is PET-MAD's structure.", "Relaxed BeAl₂O₄: space group Pnma, 28 atoms in the primitive cell, 8.13 Å³ per atom, 3.70 g/cm³", "{\"group\": \"Pnma\", \"cell\": {\"a\": 9.405, \"b\": 5.474, \"c\": 4.423}, \"sites\": [[\"Be\", \"4c\", 0.0925, 0.25, 0.433], [\"Al\", \"4a\", 0, 0, 0], [\"Al\", \"4c\", 0.2724, 0.25, 0.995], [\"O\", \"4c\", 0.0902, 0.25, 0.787], [\"O\", \"4c\", 0.4332, 0.25, 0.2408], [\"O\", \"8d\", 0.1633, 0.0157, 0.2571]]}", "Neighbours: Be has 4 O (1 at 1.57, 2 at 1.64 and 1 at 1.68 Å) [BeO₄ tetrahedron, angles 98 to 119°]. Al1 has 6 O (2 at 1.87, 2 at 1.89 and 2 at 1.91 Å) [AlO₆ octahedron, angles 83 to 97°]. Al2 has 6 O at 1.86 to 2.01 Å [AlO₆ octahedron, angles 79 to 100°]. O1 has 1 Be at 1.57 Å and 3 Al (2 at 1.87 and 1 at 1.95 Å). O2 has 1 Be at 1.68 Å and 3 Al (1 at 1.86 and 2 at 1.89 Å). O3 has 1 Be at 1.64 Å and 3 Al (1 at 1.89, 1 at 1.91 and 1 at 2.01 Å). The shortest Be–Al distance is 2.51 Å, Al–Al 2.74 Å and Be–Be 3.30 Å.", "PET-MAD | r²SCAN | Pnma | 8.13 | −3.236 | −18", "PET-OMATPES | r²SCAN | Pnma | 8.11 | −3.247 | −17", "PET-OMat | PBE | Pnma | 8.38 | −2.955 | −14", "MACE-MPA-0 | PBE | Pnma | 8.39 | −2.909 | −14", "Each potential's energies are on its own scale. It relaxed the elements too, and the listed phases that were likeliest to compete: 7 compounds of other formulas. In PET-MAD the energy above these competing phases is −18 meV per atom, which is the height above the mixture.", "In PET-MAD, PET-OMATPES and PET-OMat, the lowest mixture is 81% BeAl₆O₁₀ (from the Materials Project, space group P2_1/c) and 19% BeO (from the Materials Project, space group P6_3mc), by atoms. In MACE-MPA-0, it is 81% BeAl₆O₁₀ (from the Materials Project, space group P2_1/c) and 19% BeO (from the Materials Project, space group F-43m), by atoms.", "Relaxing the crystal took 6 steps in PET-MAD, 9 steps in PET-OMATPES (from PET-MAD's result), 11 steps in PET-OMat and 10 steps in MACE-MPA-0."]}, "run_times": {"this_calculation": ["The learned potentials MACE-MPA-0, PET-MAD, PET-OMat and PET-OMATPES, relaxation in each, 12 runs: from 16 s (1 atom) to 48 s (8 atoms) on 4 vCPUs, summing to 5.7 min.", "The learned potentials MACE-MPA-0, PET-MAD, PET-OMat and PET-OMATPES, relaxation in each (136 atoms): 2.4 min on 16 vCPUs (AMD EPYC).", "Together these used 61 vCPU-minutes."]}}